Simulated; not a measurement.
{"formula": "KLiHg2Cl6", "space_group": "R-3", "property": "spin–orbit splittings at the band edges", "method": {"name": "r²SCAN with spin–orbit coupling", "program": "dft", "known_error": "In our tests on 11 semiconductors with no atom heavier than tellurium, r²SCAN's split-off energies were typically 5% under the measured ones (in Carrier and Wei, arXiv:cond-mat/0403409), while its gaps are usually too narrow, and its spin splittings have had only one test against measurement (Sakano et al., arXiv:1205.3005)."}, "notes": ["The bands, and so the gap, were made self-consistent with spin–orbit coupling, with no atom moved.", "The crystal has an inversion, which with time reversal keeps every level twofold, so no band's spins are split.", "Coordinates of k are in the reciprocal axes of the conventional cell.", "The remaining notes are on the crystal's structure and ground state.", "The gap of a halide in r²SCAN+rVV10 is typically 25 to 35% too narrow, by our tests."], "caution": "The crystal's structure or ground state is in some doubt; see the notes after the results.", "structure": {"cell": {"a": 6.598, "c": 22.146}, "sites": [["K", "3a", 0, 0, 0], ["Li", "3b", 0, 0, 0.5], ["Hg", "6c", 0, 0, 0.1755], ["Cl", "18f", 0.0109, 0.3264, 0.5663]], "relaxed_in": "r²SCAN+rVV10", "starting_structure": "a calculated one from the Alexandria database"}, "values": {"r²SCAN_gap_without_the_coupling_eV": 3.08, "r²SCAN_gap_with_the_coupling_eV": 3.03, "valence_top_at": "zone-boundary point k = (0, 0, 1.5)", "conduction_bottom_at": "Γ", "valence_spin_splitting_meV": 0, "valence_spin_splitting_coefficient_α_eV_Å": 0, "conduction_spin_splitting_meV": 0, "conduction_spin_splitting_coefficient_α_eV_Å": 0}, "ground_state": {"method": "r²SCAN+rVV10", "program": "dft", "energy_above_hull_meV_per_atom": 41, "magnetic_order": "none"}, "notes_on_the_results": {"notes": ["Without the coupling, neither edge is a threefold level that lies clear of the other bands, so no split-off energy is given.", "The remaining notes are on the crystal's structure and ground state.", "The crystal's relaxation moved far from the starting structure."]}, "run_times": {"this_property": ["r²SCAN single point, 2 runs (10 atoms): 9 s (36 k-points) and 10 s (196 k-points) on 4 vCPUs.", "r²SCAN single point with band energies, 2 runs (10 atoms, 36 k-points): 10 s (bands at 6 k-points) and 15 s (bands at 36 k-points) on 4 vCPUs (Intel Xeon).", "r²SCAN+SOC single point with band energies (10 atoms, 36 k-points, with a search for the band edges over many further k-points): 12 s on 16 vCPUs (Intel Xeon).", "Together these used 6.1 vCPU-minutes."]}}